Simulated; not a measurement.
{"formula": "Y2V4Al3N3", "space_group": "C2/c", "property": "Bader charges", "method": {"name": "r²SCAN, with Bader's analysis of the density", "program": "our DFT code", "known_error": "In our tests on over 100 crystals, our DFT code's and VASP's mean charges of an element differed by 0.01 e in the median, and by about 0.3 e at most, in perchlorates, where our DFT code's match a calculation with all the electrons."}, "notes": ["A Bader charge is not an oxidation state: in a salt it's usually smaller, and in an alloy it also counts how the atoms share the space.", "Our own script averages the atoms' charges, and gives any maximum of the density on a bond between two like atoms of a non-metal or metalloid to those atoms.", "Electrons between the atoms, as in an electride, count as an atom's unless the density has a maximum there.", "The remaining notes are on the crystal's structure and ground state.", "r²SCAN can give a metal moments that are too large, or that the real one lacks, and can choose the wrong order."], "structure": {"cell": {"a": 9.313, "b": 5.39, "c": 13.644, "beta": 103.09}, "sites": [["Y", "8f", 0.0416, 0.0798, 0.8845], ["V", "8f", 0.1075, 0.4111, 0.0714], ["V", "8f", 0.2291, 0.4207, 0.4286], ["Al", "4e", 0, 0.4265, 0.25], ["Al", "8f", 0.2464, 0.1638, 0.2503], ["N", "4c", 0.25, 0.25, 0], ["N", "8f", 0.0856, 0.2569, 0.4998]], "relaxed_in": "r²SCAN", "starting_structure": "a calculated one from the Open Quantum Materials Database"}, "values": {"mean_charges_e": {"Y": 1.65, "V": 1.03, "Al": -0.69, "N": -1.79}, "mean_basin_volumes_Å3": {"Y": 14.1, "V": 11.1, "Al": 20.1, "N": 11.3}}, "ground_state": {"method": "r²SCAN", "program": "our DFT code", "energy_above_hull_meV_per_atom": 46, "magnetic_order": "antiferromagnetic"}, "run_times": {"this_property": ["Our DFT code, r²SCAN single point with Bader charges (24 atoms, 300 k-points, spin-polarised): 2.8 min on 16 vCPUs (AMD EPYC)."]}}